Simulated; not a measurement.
{"formula": "Y3Ir2In4", "space_group": "P-6", "property": "relaxed structure and formation energy", "method": {"name": "r²SCAN", "program": "dft", "known_error": "On alloys and other crystals with few anions or none in our tests, it missed measured formation enthalpies by 0.05 eV per atom and volumes by 1.5% on average. Its competing phases and elements may have used any of our builds. Put on one zero, their energies agreed within 0.13 meV per atom in nine of ten, but about one magnetic run in fifty ended in another state."}, "notes": ["A learned potential took the relaxation's first steps, and DFT finished it. No distortion of lower symmetry was looked for, except any that an order of spins or orbitals brings, so the crystal may be unstable against one.", "The values with spin–orbit coupling rest on a further run, with no atom moved. All the others leave it out.", "The hull is built from a list of measured and predicted phases of these elements, in the same method. Most of those were relaxed by a learned potential and then loosely by DFT, which in a few left the potential's cell as it was.", "In our tests the cohesive energies of 22 transition metals missed by 0.4 eV per atom on average, and a compound carries its elements' errors in proportion.", "The states at the Fermi level are averaged over about 0.1 eV.", "A label such as Ir1 counts that element's sites, in the structure's order.", "The formation energy is relative to hcp Y (ferromagnetic in r²SCAN, unlike the real metal; the moments lower that metal by about 40 meV per Y atom), fcc Ir and tetragonal In.", "Our list of phases has no other structure of this formula, so none was compared."], "values": {"formation_energy_eV_per_atom": -0.768, "energy_above_hull_meV_per_atom": 0, "cohesive_energy_eV_per_atom": 4.79, "band_gap_eV": 0.0, "states_at_fermi_level_per_eV_per_atom": 0.57, "unenhanced_sommerfeld_coefficient_mJ_per_K2_per_mol_of_atoms": 1.35, "density_g_per_cm3": 9.08, "volume_Å3_per_atom": 22.55, "magnetic_order": "none", "formation_energy_with_spin_orbit_eV_per_atom": -0.763, "band_gap_with_spin_orbit_eV": 0.0, "states_at_fermi_level_with_spin_orbit_per_eV_per_atom": 0.57, "dimensions_of_bonding": 3, "is_polar": false, "nearest_neighbours_Å": {"Ir–In": 2.77, "Y–Ir": 2.92, "In–In": 2.96}, "neighbours": {"Y": "3 Ir (2 at 2.92 and 1 at 3.09 Å) and 8 In at 3.22 to 3.46 Å", "Ir1": "6 In at 2.77 Å and 3 Y at 3.09 Å", "Ir2": "6 Y at 2.92 Å and 3 In at 2.94 Å", "In1": "3 In at 2.96 Å and 6 Y at 3.23 Å", "In2": "3 Ir (2 at 2.77 and 1 at 2.94 Å), 3 In (1 at 2.96 and 2 at 3.41 Å) and 6 Y (2 at 3.22, 2 at 3.34 and 2 at 3.46 Å)"}, "shortest_distances_of_other_pairs_Å": {"Y–Y": 3.77, "Ir–Ir": 3.89}, "lowest_mixture_of_other_formulas": [{"formula": "Y3IrIn5", "space_group": "P-62m", "share_of_atoms": 0.5, "formation_energy_eV_per_atom": -0.704, "structure_is_from": "Alexandria"}, {"formula": "YIrIn", "space_group": "P-62m", "share_of_atoms": 0.5, "formation_energy_eV_per_atom": -0.803, "structure_is_by_analogy": true}], "energy_above_that_mixture_meV_per_atom": -14}, "structure": {"cell": {"a": 7.765, "c": 3.887}, "sites": [["Y", "3j", 0.0321, 0.4133, 0], ["Ir", "1a", 0, 0, 0], ["Ir", "1d", "1/3", "2/3", 0.5], ["In", "1f", "2/3", "1/3", 0.5], ["In", "3k", 0.0019, 0.7471, 0.5]], "relaxed_in": "r²SCAN", "before_relaxation": {"source": "a guess, made by putting other elements into another crystal's structure, and relaxing or resizing it with learned potentials", "space_group": "P-6", "cell": {"a": 7.757, "c": 3.908}, "sites": [["Y", "3j", 0.0327, 0.416, 0], ["Ir", "1a", 0, 0, 0], ["Ir", "1d", "1/3", "2/3", 0.5], ["In", "1f", "2/3", "1/3", 0.5], ["In", "3k", 0.0013, 0.7502, 0.5]]}}, "notes_on_the_results": {"notes": ["The relaxed crystal is itself among the listed phases, one built by analogy with a form of Dy₃Co₂In₄.", "No lower state came from starting with parallel spins."]}, "run_times": {"relaxation_and_ground_state": ["The learned potential PET-MAD, first guess at the structure, which DFT may not use (9 atoms): 16 s on 4 vCPUs (AMD EPYC).", "r²SCAN single point, 5 runs (9 atoms): from 10 s (225 k-points, light settings) to 20 s (637 k-points) on 4 vCPUs (AMD EPYC), summing to 83 s.", "r²SCAN relaxation (9 atoms, 250 k-points, 5 steps): 11 s on 16 vCPUs (AMD EPYC).", "r²SCAN single point with band energies (9 atoms, 250 k-points, bands at 152 k-points): 14 s on 16 vCPUs (AMD EPYC).", "r²SCAN single point with density of states (9 atoms, 128 k-points, 1,024-point k-mesh for the density of states): 11 s on 16 vCPUs (AMD EPYC).", "r²SCAN+SOC single point with density of states (9 atoms, 128 k-points, 1,024-point k-mesh for the density of states): 27 s on 16 vCPUs (AMD EPYC).", "Together these used 23 vCPU-minutes."]}}